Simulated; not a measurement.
{"formula": "K2(OH)Br", "space_group": "P2_1/m", "property": "elastic stiffness", "method": {"name": "r²SCAN, from the stresses under strains of about 1% with the atoms relaxed, at 0 K", "program": "dft", "known_error": "In our tests of r²SCAN on semiconductors and insulators without moments, the bulk modulus was typically 6% from the measured one (167 crystals), and the shear modulus 4%, mostly too high (57)."}, "notes": ["The constants are the independent ones, in Voigt's notation, with x along a and y in the plane of a and b.", "The first three moduli are a polycrystal's, as Hill's means of Reuss's and Voigt's bounds, and they give the sound speeds and the Debye temperature. The hydrostatic bulk modulus is a single crystal's, in the limit of zero pressure. The minimum conductivity is Cahill's estimate of what vibrations alone would carry in the same solid fully disordered, at high temperature, and isn't the crystal's.", "An elastically stable crystal can still have unstable vibrations.", "The remaining notes are on the crystal's structure and ground state.", "The gap in r²SCAN is typically 20 to 30% too narrow, by our tests."], "values": {"bulk_modulus_GPa": 18.9, "shear_modulus_GPa": 9.7, "young_modulus_GPa": 24.7, "poisson_ratio": 0.28, "elastically_stable": true, "elastic_constants_GPa": {"C11": 29.1, "C12": 8.8, "C13": 10.2, "C22": 39.8, "C23": 16.5, "C33": 33.6, "C44": 17.3, "C55": 7.8, "C66": 6.4, "C15": 2.6, "C25": -2.3, "C35": -3.9, "C46": -3.5}, "density_g_per_cm3": 2.54, "hydrostatic_bulk_modulus_GPa": 18.6, "bulk_modulus_bounds_GPa": [18.6, 19.3], "shear_modulus_bounds_GPa": [8.5, 10.8], "universal_anisotropy_index": 1.3, "bulk_over_shear_modulus": 1.96, "young_moduli_along_x_y_z_GPa": [23.6, 31.0, 23.3], "linear_compressibilities_along_x_y_z_per_TPa": [24.3, 13.2, 16.4], "longitudinal_sound_speed_km_per_s": 3.54, "transverse_sound_speed_km_per_s": 1.95, "mean_sound_speed_km_per_s": 2.17, "debye_temperature_K": 228, "minimum_lattice_thermal_conductivity_W_per_m_K": 0.51}, "structure": {"cell": {"a": 6.71, "b": 4.248, "c": 8.47, "beta": 108.15}, "sites": [["K", "2e", 0.205, 0.25, 0.3818], ["K", "2e", 0.2098, 0.25, 0.966], ["O", "2e", 0.8135, 0.25, 0.8281], ["H", "2e", 0.6622, 0.25, 0.7887], ["Br", "2e", 0.6784, 0.25, 0.3]], "relaxed_in": "r²SCAN", "starting_structure": "a calculated one from the Materials Project"}, "ground_state": {"method": "r²SCAN", "program": "dft", "energy_above_hull_meV_per_atom": 3, "magnetic_order": "none"}, "run_times": {"this_property": ["r²SCAN relaxation in a fixed cell for the elastic constants, 9 runs (10 atoms, 96 k-points): from 8 s (3 steps) to 18 s (4 steps) on 16 vCPUs (AMD EPYC), summing to 98 s."]}}